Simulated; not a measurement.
{"formula": "CrTi3Sn2(PO4)6", "space_group": "R3", "property": "effective masses", "method": {"name": "r²SCAN+U without spin–orbit coupling or phonons, as the bare bands' conductivity masses, averaged over each edge's carriers at 300 K", "program": "The DFT code and BoltzTraP2 26.3.1"}, "notes": ["A carrier's mass is the harmonic mean over directions.", "The distance to the next band is the least at one k-point, among the states within 0.1 eV of the edge.", "A density-of-states mass is that of one band with both spins which would hold as many carriers.", "The moments are held in their order, which a real crystal may have lost at 300 K. Another order, even of nearly the same energy, can halve or double a heavy mass.", "Values are capped at 50 mₑ. A heavier mass is only rough, and the interpolation's noise can make it far too light.", "These masses can depend strongly on the U, and with the same U two codes differed by a quarter in one of our tests. Real carriers in such a crystal may hop as small polarons, which are left out.", "Coordinates of k are in the reciprocal axes of the conventional cell.", "The remaining notes are on the crystal's structure and ground state.", "In our tests on oxides, the gap in r²SCAN with a U missed measured ones by 0.5 eV on average, and was about as often too wide as too narrow.", "r²SCAN+U can choose the wrong magnetic order, or give one to a crystal that really has none."], "caution": "Some of these results are doubtful; see the notes after them.", "values": {"electron_mass_mₑ": "over 50", "electron_masses_by_direction_mₑ": {"in the ab plane": "over 50", "along c": "over 50"}, "electron_density_of_states_mass_mₑ": 16, "effective_density_of_conduction_states_at_300_K_per_cm3": 1.6e+21, "conduction_bottom_at": "zone-boundary point k = (0, 0.5, 1)", "distance_to_the_next_conduction_band_of_its_spin_eV": 0.19, "distance_to_the_conduction_bottom_of_the_other_spin_eV": 0.26, "hole_mass_mₑ": "over 50", "hole_masses_by_direction_mₑ": {"in the ab plane": "over 50", "along c": "over 50"}, "hole_density_of_states_mass_mₑ": 17, "effective_density_of_valence_states_at_300_K_per_cm3": 1.8e+21, "valence_top_at": "zone-boundary point k = (0, 0.5, 1)", "distance_to_the_next_valence_band_of_its_spin_eV": 2.27, "distance_to_the_valence_top_of_the_other_spin_eV": 2.54}, "structure": {"cell": {"a": 8.419, "c": 22.997}, "sites": [["Cr", "3a", 0, 0, 0.006], ["Ti", "3a", 0, 0, 0.2047], ["Ti", "3a", 0, 0, 0.5061], ["Ti", "3a", 0, 0, 0.7056], ["Sn", "3a", 0, 0, 0.3692], ["Sn", "3a", 0, 0, 0.8726], ["P", "9b", 0.0003, 0.7096, 0.6035], ["P", "9b", 0.0073, 0.2851, 0.101], ["O", "9b", 0.0249, 0.8243, 0.5479], ["O", "9b", 0.0773, 0.2207, 0.05], ["O", "9b", 0.0603, 0.2181, 0.7571], ["O", "9b", -0.0153, 0.8075, 0.2569], ["O", "9b", 0.1654, 0.7222, 0.3227], ["O", "9b", 0.1455, 0.4777, 0.8249], ["O", "9b", 0.1579, 0.4914, 0.1097], ["O", "9b", 0.1921, 0.7262, 0.6117]], "relaxed_in": "r²SCAN+U (U = 1 eV on Cr and 1.4 eV on Ti)", "starting_structure": "a calculated one from the Materials Project"}, "ground_state": {"method": "r²SCAN+U", "program": "dft", "energy_above_hull_meV_per_atom": 7, "magnetic_order": "ferromagnetic", "kind_of_order_is_decided_in_this_method": false}, "notes_on_the_results": {"notes": ["Electrons, whose edge lies at the zone-boundary point k = (0, 0.5, 1): 410 mₑ in the ab plane and 300 along c, with a harmonic mean of 370. Their density-of-states mass, that of one band with both spins which would hold as many carriers as all their valleys do, is 16.1 mₑ. At the edge's own wavevector, the next band of its spin lies 0.20 eV higher. Among the states within 0.1 eV of the edge, that vertical distance falls to about 0.19 eV. The other spin's edge lies about 0.26 eV higher.", "Holes, whose edge lies at the zone-boundary point k = (0, 0.5, 1): 430 mₑ in the ab plane and 650 along c, with a harmonic mean of 490. Their density-of-states mass, that of one band with both spins which would hold as many carriers as all their valleys do, is 17.2 mₑ. At the edge's own wavevector, the next band of its spin lies 2.30 eV lower. Among the states within 0.1 eV of the edge, that vertical distance falls to about 2.27 eV. The other spin's edge lies about 2.54 eV lower.", "The gap of these bands, 0.44 eV, is well under HSE06's, 1.24, but HSE06 can overstate the gaps of such compounds, so either may be the nearer.", "The real crystal may be a metal, without these band edges.", "The remaining notes are on the crystal's structure and ground state.", "The crystal's relaxation moved far from the starting structure.", "Started from a learned potential's guess instead, DFT relaxes the crystal into another form, with space group R3 and 13.20 Å³ per atom, which is 5 meV per atom lower.", "Another structure of this formula, one from the Materials Project in space group R3 too but with its atoms arranged differently, lies 5 meV per atom below the crystal.", "The magnetic order is undecided, since the lowest states are too close to rank with confidence."], "on_the_method": {"known_error": "We have no test on magnets or on bands as narrow as its electrons' and holes', whose masses depend strongly on the functional and the U, and whose real carriers often hop as small polarons."}}, "run_times": {"this_property": ["r²SCAN+U single point with band energies, 5 runs (36 atoms, 98 k-points, spin-polarised): from 45 s (bands at 2 k-points) to 5.9 min (bands at 320 k-points) on 16 vCPUs (AMD EPYC), summing to 14 min.", "BoltzTraP2, band interpolation and Boltzmann transport (36 atoms, 13 bands, 26 irreducible k-points): 6 s on 4 vCPUs (Intel Xeon).", "Together these used 3.8 vCPU-hours."]}}